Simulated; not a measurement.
{"formula": "Y8CN3S4", "space_group": "R-3m", "property": "relaxed structure and formation energy", "method": {"name": "r²SCAN", "program": "dft", "known_error": "On compounds other than oxides and halides in our tests, it missed measured formation enthalpies by 0.06 eV per atom and volumes by 1.6% on average. Its competing phases and elements may have used any of our builds. Put on one zero, their energies agreed within 0.13 meV per atom in nine of ten, but about one magnetic run in fifty ended in another state."}, "notes": ["A learned potential took the relaxation's first steps, and DFT finished it. No distortion of lower symmetry was looked for, except any that an order of spins or orbitals brings, so the crystal may be unstable against one.", "The hull is built from a list of measured and predicted phases of these elements, in the same method. Most of those were relaxed by a learned potential and then loosely by DFT, which in a few left the potential's cell as it was.", "In our tests the cohesive energies of 22 transition metals missed by 0.4 eV per atom on average, and a compound carries its elements' errors in proportion.", "The states at the Fermi level are averaged over about 0.1 eV.", "A label such as Y1 counts that element's sites, in the structure's order.", "The formation energy is relative to hcp Y (ferromagnetic in r²SCAN, unlike the real metal; the moments lower that metal by about 40 meV per Y atom), graphite, N₂ molecules and orthorhombic S₈.", "Our list of phases has no other structure of this formula, so none was compared."], "values": {"formation_energy_eV_per_atom": -1.979, "energy_above_hull_meV_per_atom": 15, "cohesive_energy_eV_per_atom": 6.15, "band_gap_eV": 0.0, "states_at_fermi_level_per_eV_per_atom": 0.29, "unenhanced_sommerfeld_coefficient_mJ_per_K2_per_mol_of_atoms": 0.69, "density_g_per_cm3": 5.15, "volume_Å3_per_atom": 18.01, "magnetic_order": "none", "dimensions_of_bonding": 3, "is_polar": false, "nearest_neighbours_Å": {"Y–C": 2.48, "Y–N": 2.48, "Y–S": 2.77}, "neighbours": {"Y1": "3 N at 2.48 Å, 3 S at 2.78 Å and 9 Y (3 at 3.37 and 6 at 3.65 Å) [YN₃S₃ octahedron, angles 82 to 95°]", "Y2": "1 C at 2.48 Å, 2 N at 2.49 Å, 3 S (2 at 2.77 and 1 at 2.78 Å) and 9 Y at 3.37 to 3.65 Å [YCN₂S₃ octahedron, angles 82 to 94°]", "C": "6 Y at 2.48 Å", "N": "6 Y (2 at 2.48 and 4 at 2.49 Å)", "S1": "6 Y at 2.78 Å", "S2": "6 Y (4 at 2.77 and 2 at 2.78 Å)"}, "lowest_mixture_of_other_formulas": [{"formula": "Y6CS5", "space_group": "C2/m", "share_of_atoms": 0.5, "formation_energy_eV_per_atom": -2.061, "structure_is_from": "Alexandria"}, {"formula": "YN", "space_group": "Fm-3m", "share_of_atoms": 0.375, "formation_energy_eV_per_atom": -1.959, "structure_is_from": "the Materials Project"}, {"formula": "Y3CS2", "space_group": "C2/m", "share_of_atoms": 0.125, "formation_energy_eV_per_atom": -1.829, "structure_is_by_analogy": true}], "energy_above_that_mixture_meV_per_atom": 15}, "structure": {"cell": {"a": 7.292, "c": 18.774}, "sites": [["Y", "6c", 0, 0, 0.2635], ["Y", "18h", 0.1665, 0.8335, 0.0704], ["C", "3a", 0, 0, 0], ["N", "9e", 0.5, 0, 0], ["S", "3b", 0, 0, 0.5], ["S", "9d", 0.5, 0, 0.5]], "relaxed_in": "r²SCAN", "before_relaxation": {"source": "a calculated one from the Alexandria database", "space_group": "R-3m", "cell": {"a": 7.317, "c": 18.828}, "sites": [["Y", "6c", 0, 0, 0.2634], ["Y", "18h", 0.1664, 0.8336, 0.0705], ["C", "3a", 0, 0, 0], ["N", "9e", 0.5, 0, 0], ["S", "3b", 0, 0, 0.5], ["S", "9d", 0.5, 0, 0.5]]}}, "notes_on_the_results": {"notes": ["Through its 3 N and 3 S, Y1 shares edges with 12 Y, and corners with 6 Y (Y–N/S–Y 180°). Through its 1 C, 2 N and 3 S, Y2 shares edges with 12 Y, and corners with 6 Y (Y–C/N/S–Y 180°).", "No lower state came from starting with parallel spins."]}, "run_times": {"relaxation_and_ground_state": ["The learned potential PET-MAD, first guess at the structure, which DFT may not use (16 atoms): 9 s on 4 vCPUs (AMD EPYC).", "r²SCAN single point, 4 runs (16 atoms): from 7 s (5×5×5 k-mesh, light settings) to 16 s (5×5×5 k-mesh, spin-polarised, light settings) on 4 vCPUs (AMD EPYC), summing to 53 s.", "r²SCAN single point (16 atoms, 9×9×9 k-mesh): 11 s on 16 vCPUs (AMD EPYC).", "r²SCAN relaxation, 2 runs (16 atoms, 5 steps): 8 s (5×5×5 k-mesh) and 15 s (9×9×9 k-mesh) on 16 vCPUs (AMD EPYC).", "r²SCAN single point with band energies (16 atoms, 196 k-points, bands at 101 k-points): 9 s on 16 vCPUs (AMD EPYC).", "Together these used 16 vCPU-minutes."]}}